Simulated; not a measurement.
{"formula": "CrTiNbO6", "space_group": "P4_2nm", "property": "infrared spectrum", "method": {"name": "r²SCAN+U (U = 1 eV on Cr and 1.4 eV on Ti), from the harmonic vibrations at Γ and the Born charges, with those charges from Berry phases, and with the electronic permittivity in HSE06", "program": "dft", "known_error": "In our tests of r²SCAN on 200 measured infrared and Raman lines of 41 crystals, half of the frequencies were within 1.6% and nine in ten within 7%, soft ones worst, but no intensity was compared with a measurement; none of those tests was on a magnet."}, "notes": ["In our tests HSE06's electronic permittivity was 5% below the measured one in MnO, and 7 to 25% below PBEsol+U's in four oxides.", "By symmetry, the optical modes are 3B1 + 9B2, seen in Raman spectra alone; 8A1 + 14E, seen in both Raman and infrared spectra; and 3A2, seen in neither.", "Only a few kinds of bond are examined in naming a mode's motion, so it may also stretch others.", "The magnetic order has less symmetry than the atoms, and the modes are averaged over its domains, so any splitting that it causes is left out.", "The lines are at their harmonic, transverse frequencies, and a negative one is imaginary. Stability away from Γ wasn't calculated. Intensities are areas, averaged over directions and for a mole of the formula as it's written. A relative one has the largest as 100, and is null where symmetry forbids the line. Brackets give the direction of the field that is absorbed. Only the main shares of the kinetic energy are given.", "The remaining notes are on the crystal's structure and ground state.", "In our tests on oxides, the gap in r²SCAN with a U missed measured ones by 0.5 eV on average, and was about as often too wide as too narrow.", "r²SCAN+U can choose the wrong magnetic order, or give one to a crystal that really has none."], "caution": "Some of these results are doubtful; see the notes after them.", "structure": {"cell": {"a": 4.634, "c": 8.995}, "sites": [["Cr", "2a", 0, 0, 0], ["Ti", "2a", 0, 0, 0.3311], ["Nb", "2a", 0, 0, 0.667], ["O", "4c", 0.1943, 0.1943, 0.1685], ["O", "4c", 0.1951, 0.1951, 0.499], ["O", "4c", 0.1984, 0.1984, 0.8318]], "relaxed_in": "r²SCAN+U (U = 1 eV on Cr and 1.4 eV on Ti)", "starting_structure": "a calculated one from the Materials Project"}, "values": {"infrared_active_lines": 22, "strongest_line_cm-1": null, "as_calculated_for_the_unstable_structure": {"strongest_line_cm-1": 235, "its_intensity_km_per_mol": 5550, "total_intensity_km_per_mol": 17047, "highest_polar_longitudinal_frequency_cm-1": 817, "lines": [{"frequency_cm-1": -57, "symmetry": "E (⊥ c)", "relative_intensity": 0, "raman_active": true, "kinetic_energy": "Nb 62%, Ti 37%"}, {"frequency_cm-1": 144, "symmetry": "B1", "relative_intensity": null, "raman_active": true, "kinetic_energy": "O 100%"}, {"frequency_cm-1": 174, "symmetry": "B2", "relative_intensity": null, "raman_active": true, "kinetic_energy": "Nb 50%, Ti 23%, Cr 20%"}, {"frequency_cm-1": 178, "symmetry": "E (⊥ c)", "relative_intensity": 7, "raman_active": true, "kinetic_energy": "Cr 51%, Ti 22%, O 17%"}, {"frequency_cm-1": 217, "symmetry": "E (⊥ c)", "relative_intensity": 77, "raman_active": true, "kinetic_energy": "O 40%, Nb 38%"}, {"frequency_cm-1": 218, "symmetry": "A2", "relative_intensity": null, "raman_active": false, "kinetic_energy": "O 100%"}, {"frequency_cm-1": 235, "symmetry": "A1 (∥ c)", "relative_intensity": 100, "raman_active": true, "kinetic_energy": "O 57%, Nb 25%, Ti 17%", "motion": "stretches Ti–O and Nb–O"}, {"frequency_cm-1": 246, "symmetry": "A2", "relative_intensity": null, "raman_active": false, "kinetic_energy": "O 100%"}, {"frequency_cm-1": 264, "symmetry": "E (⊥ c)", "relative_intensity": 2, "raman_active": true, "kinetic_energy": "O 82%"}, {"frequency_cm-1": 282, "symmetry": "E (⊥ c)", "relative_intensity": 10, "raman_active": true, "kinetic_energy": "Ti 51%, O 29%, Nb 19%"}, {"frequency_cm-1": 304, "symmetry": "B2", "relative_intensity": null, "raman_active": true, "kinetic_energy": "Nb 33%, Cr 31%, O 25%"}, {"frequency_cm-1": 309, "symmetry": "E (⊥ c)", "relative_intensity": 11, "raman_active": true, "kinetic_energy": "O 62%, Cr 27%"}, {"frequency_cm-1": 334, "symmetry": "E (⊥ c)", "relative_intensity": 8, "raman_active": true, "kinetic_energy": "O 54%, Cr 42%"}, {"frequency_cm-1": 350, "symmetry": "E (⊥ c)", "relative_intensity": 4, "raman_active": true, "kinetic_energy": "O 36%, Cr 30%, Ti 19%"}, {"frequency_cm-1": 355, "symmetry": "B2", "relative_intensity": null, "raman_active": true, "kinetic_energy": "Ti 43%, Cr 29%, O 27%"}, {"frequency_cm-1": 361, "symmetry": "B1", "relative_intensity": null, "raman_active": true, "kinetic_energy": "O 100%"}, {"frequency_cm-1": 362, "symmetry": "A1 (∥ c)", "relative_intensity": 7, "raman_active": true, "kinetic_energy": "Nb 39%, Ti 33%, Cr 21%"}, {"frequency_cm-1": 380, "symmetry": "B1", "relative_intensity": null, "raman_active": true, "kinetic_energy": "O 100%"}, {"frequency_cm-1": 386, "symmetry": "E (⊥ c)", "relative_intensity": 4, "raman_active": true, "kinetic_energy": "O 93%", "motion": "stretches Ti–O"}, {"frequency_cm-1": 394, "symmetry": "A1 (∥ c)", "relative_intensity": 5, "raman_active": true, "kinetic_energy": "Cr 59%, Ti 30%"}, {"frequency_cm-1": 425, "symmetry": "A2", "relative_intensity": null, "raman_active": false, "kinetic_energy": "O 100%"}, {"frequency_cm-1": 427, "symmetry": "B2", "relative_intensity": null, "raman_active": true, "kinetic_energy": "O 93%"}, {"frequency_cm-1": 453, "symmetry": "E (⊥ c)", "relative_intensity": 4, "raman_active": true, "kinetic_energy": "O 91%"}, {"frequency_cm-1": 473, "symmetry": "E (⊥ c)", "relative_intensity": 0, "raman_active": true, "kinetic_energy": "O 94%"}, {"frequency_cm-1": 487, "symmetry": "E (⊥ c)", "relative_intensity": 13, "raman_active": true, "kinetic_energy": "O 85%"}, {"frequency_cm-1": 515, "symmetry": "E (⊥ c)", "relative_intensity": 45, "raman_active": true, "kinetic_energy": "O 86%", "motion": "stretches Nb–O"}, {"frequency_cm-1": 518, "symmetry": "A1 (∥ c)", "relative_intensity": 0, "raman_active": true, "kinetic_energy": "O 96%"}, {"frequency_cm-1": 523, "symmetry": "A1 (∥ c)", "relative_intensity": 0, "raman_active": true, "kinetic_energy": "O 99%"}, {"frequency_cm-1": 551, "symmetry": "E (⊥ c)", "relative_intensity": 7, "raman_active": true, "kinetic_energy": "O 96%", "motion": "stretches Nb–O"}, {"frequency_cm-1": 552, "symmetry": "B2", "relative_intensity": null, "raman_active": true, "kinetic_energy": "O 97%", "motion": "stretches Ti–O"}, {"frequency_cm-1": 607, "symmetry": "B2", "relative_intensity": null, "raman_active": true, "kinetic_energy": "O 97%", "motion": "stretches Nb–O"}, {"frequency_cm-1": 617, "symmetry": "A1 (∥ c)", "relative_intensity": 0, "raman_active": true, "kinetic_energy": "O 100%", "motion": "stretches Nb–O"}, {"frequency_cm-1": 682, "symmetry": "B2", "relative_intensity": null, "raman_active": true, "kinetic_energy": "O 78%", "motion": "stretches Ti–O"}, {"frequency_cm-1": 692, "symmetry": "A1 (∥ c)", "relative_intensity": 1, "raman_active": true, "kinetic_energy": "O 99%"}, {"frequency_cm-1": 730, "symmetry": "B2", "relative_intensity": null, "raman_active": true, "kinetic_energy": "O 81%", "motion": "stretches Nb–O"}, {"frequency_cm-1": 788, "symmetry": "A1 (∥ c)", "relative_intensity": 0, "raman_active": true, "kinetic_energy": "O 100%", "motion": "stretches Nb–O"}, {"frequency_cm-1": 826, "symmetry": "B2", "relative_intensity": null, "raman_active": true, "kinetic_energy": "O 97%", "motion": "stretches Nb–O and Ti–O"}]}}, "ground_state": {"method": "r²SCAN+U", "program": "dft", "energy_above_hull_meV_per_atom": 7, "magnetic_order": "antiferromagnetic"}, "notes_on_the_results": {"notes": ["No line or strength counts as a value, since the structure is unstable.", "The Born charges, as means over directions and each element's atoms, are 3.57 for Cr, 6.42 for Ti, 7.74 for Nb and −2.96 for O. A line's dipole needn't follow from the mean Born charges, since their principal values run from 2.66 to 4.03 for Cr and from −4.98 to −1.18 for O.", "An imaginary frequency means that in r²SCAN+U the crystal would distort along that vibration. Moving the atoms along the vibration at 57i cm⁻¹ would lower the space group to Cm or Pc, or further, depending on how its components are combined."]}, "run_times": {"this_property": ["r²SCAN+U finite-difference Γ-point phonons with their ground state (36 atoms, 54 k-points, spin-polarised): 28 min on 16 vCPUs (AMD EPYC).", "r²SCAN+U single point with Berry-phase polarisation, 55 runs (36 atoms, 112 k-points, spin-polarised): 41 s to 5.0 min each on 16 vCPUs, summing to 95 min.", "HSE06 single point (36 atoms, 12 k-points, spin-polarised): 50 s on 16 vCPUs (AMD EPYC).", "HSE06 DFPT permittivity and Born charges with their ground state (36 atoms, 12 k-points, further k-points of its own for the field's response, spin-polarised): 10 min on 32 vCPUs (AMD EPYC).", "Together these used 38 vCPU-hours."]}}